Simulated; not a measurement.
{"formula": "NiAl", "space_group": "Pm-3m", "property": "the elastic constants, and the bulk, shear and Young's moduli", "method": {"name": "small strains, starting from the crystal as relaxed in PBE", "program": "our DFT code", "run_in": "PBE", "as_run": ["Our DFT code strained the relaxed crystal, in PBE."], "in_general": "The cell is strained slightly along each independent direction, its atoms are relaxed, and the elastic constants are read from the stresses, in the ground state's own method and magnetic order. The moduli are Hill's means for a dense polycrystal at 0 K. They say how a perfect crystal gives at first, and nothing of when it yields or breaks. Our DFT code, VASP or ABINIT gives the forces and stresses, and our own scripts fit the constants to them. Outside our DFT code they also relax the atoms, and they correct VASP's stress for its cutoff."}, "notes": ["Our DFT code strained the relaxed crystal, in PBE."], "caution": "Some of these results are doubtful; see the notes after them.", "values": {"bulk_modulus_in_GPa": 161, "shear_modulus_in_GPa": 72, "Young's_modulus_in_GPa": 189}, "structure": {"cell": {"a": 2.893}, "sites": [["Ni", "1a", 0, 0, 0], ["Al", "1b", 0.5, 0.5, 0.5]], "relaxed_in": "PBE", "starting_structure": "a measured one from the Crystallography Open Database"}, "notes_on_the_results": {"notes": ["Elastic constants in GPa (atoms relaxed under strains of about 2%): C₁₁ = 208, C₁₂ = 137, C₄₄ = 117.", "A polycrystal, by Hill's mean: bulk modulus 161 GPa, shear modulus 72.4 GPa, Young's modulus 189 GPa, Poisson's ratio 0.30. The crystal is so anisotropic that the mean is only a rough guide, since Reuss's and Voigt's bounds put the shear modulus between 60.7 and 84.2 GPa."]}, "run_times": {"this_calculation": ["Our DFT code, PBE relaxation in a fixed cell for the elastic constants, 2 runs (2 atoms, 28×28×28 k-mesh, 1 step): 5 to 6 s each on 16 vCPUs (AMD EPYC)."]}}